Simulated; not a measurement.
{"formula": "MgGeAs2", "space_group": "I-42d", "property": "core-level shift in X-ray photoemission", "of": {"line": "Ge 3d", "reference": "germanium, in space group 227"}, "method": {"name": "r²SCAN without spin–orbit coupling, with a core electron taken out of one atom in a supercell of 64 atoms, and the valence electrons relaxed (ΔSCF). Our own script subtracts the reference crystal's result", "program": "VASP 6.6.1, with our DFT code and pydefect 0.10.1 for a charged supercell's images", "known_error": "In our tests on 31 lines of mostly covalent crystals with a gap and no oxygen or halogen, it missed the measured shifts by 0.3 eV on average, usually too high, and by about 0.9 in diamond, AlN and ZnS, while in ionic oxides most shifts were about 1 eV too high."}, "notes": ["The hole leaves the supercell charged. The screening part includes a correction of +0.18 eV for its periodic images, with the electrons' permittivity of 9.7 to 10.6 that our DFT code gives in r²SCAN.", "Counted from the valence band's top, as the known error's measurements of such crystals are too, a shift tells as much of that top as of the atom's charge. Counted from the Fermi level, as most spectra are, the line would lie higher by up to that top's real distance from the conduction band. The top is r²SCAN's, whose error differs between kinds of state, so a small shift between two crystals with unlike tops may be the functional's.", "The reference is counted from its valence band's top, so the shift is higher than it would be from its Fermi level, by up to its gap. The reference's hole is corrected for its periodic images, and that is subtracted with it.", "A positive shift is a higher binding energy than the reference's. The initial-state part is from the level's depth in the ground state, and the screening part is positive where the hole is screened less well than in the reference. Satellites, vibrations and surfaces are left out.", "The level's depth is from the crystal's own cell, and the screening part from two runs of the supercell with the same settings, with the hole and without. There the hole's atom is a species of its own, and the others may have softer PAW files.", "The reference was calculated at its measured structure.", "The remaining notes are on the crystal's structure and ground state.", "The gap in r²SCAN is typically 20 to 30% too narrow, by our tests."], "values": {"binding_energy_from_the_valence_band_top_eV": 29.56, "binding_energy_shift_eV": 0.2, "initial_state_part_eV": 0.09, "screening_part_eV": 0.12, "counted_from": "the valence band's top", "reference_counted_from": "the valence band's top"}, "structure": {"cell": {"a": 5.963, "c": 11.097}, "sites": [["Mg", "4a", 0, 0, 0], ["Ge", "4b", 0, 0, 0.5], ["As", "8d", 0.2753, 0.25, 0.125]], "relaxed_in": "r²SCAN", "starting_structure": "a calculated one from the Materials Project"}, "ground_state": {"method": "r²SCAN", "program": "our DFT code", "energy_above_hull_meV_per_atom": 8, "magnetic_order": "none"}, "run_times": {"this_property": ["Our DFT code, r²SCAN DFPT permittivity and Born charges with their ground state (8 atoms, 5×5×5 k-mesh, 8×8×8 non-uniform k-mesh for the field's response in a reduced basis): 3.4 min on 16 vCPUs (Intel Xeon).", "Our DFT code, r²SCAN DFPT permittivity and Born charges with their ground state (2 atoms, 9×9×9 k-mesh, 12×12×12 non-uniform k-mesh for the field's response in a reduced basis): 34 s on 4 vCPUs (Intel Xeon).", "pydefect, image-charge correction, 2 runs: 2 s each on 4 vCPUs.", "Its runs, timed or not, include those on its reference."]}}